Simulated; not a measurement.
{"formula": "ZrTi2Co3", "space_group": "P4/mmm", "property": "relaxed structure and formation energy", "method": {"name": "r²SCAN", "program": "dft", "known_error": "On magnetic metals in our tests, it missed measured formation enthalpies by 0.08 eV per atom and volumes by 2% on average. Its competing phases and elements may have used one too. Put on one zero, their energies agreed within 0.13 meV per atom in nine of ten, but about one magnetic run in fifty ended in another state."}, "notes": ["A learned potential took the relaxation's first steps, and DFT finished it. No distortion of lower symmetry was looked for, except any that an order of spins or orbitals brings, so the crystal may be unstable against one.", "The hull is built from a list of measured and predicted phases of these elements, in the same method. Most of those were relaxed by a learned potential and then loosely by DFT, which in a few left the potential's cell as it was.", "In our tests the cohesive energies of 22 transition metals missed by 0.4 eV per atom on average, and a compound carries its elements' errors in proportion.", "The states at the Fermi level are averaged over about 0.1 eV.", "A label such as Co1 counts that element's sites, in the structure's order.", "The formation energy is relative to ω-Zr (lower in r²SCAN than its usual form), ω-Ti (lower in r²SCAN than its usual form) and ferromagnetic fcc Co (lower in r²SCAN than its usual form).", "Our list of phases has no other structure of this formula, so none was compared.", "r²SCAN puts the magnetic metals Cr, Fe and Co too low in energy beside many of their compounds, so one that has been made can seem unstable, most of all where that element is among its competing phases. In our tests, the formation energies of CoSb, Co₂P, Zr₂Co, HfCo₂, FeGe, FeSi and Cr₃Si lay about 0.1 to 0.2 eV per atom above measured ones, but those of Pt's alloys with Cr or Fe (CrPt₃, FePt, FePt₃ and Fe₃Pt) lay about as far below.", "r²SCAN can give a metal moments that are too large, or that the real one lacks, and can choose the wrong order."], "values": {"formation_energy_eV_per_atom": -0.354, "energy_above_hull_meV_per_atom": 24, "cohesive_energy_eV_per_atom": 5.23, "band_gap_eV": 0.0, "states_at_fermi_level_per_eV_per_atom": 0.54, "unenhanced_sommerfeld_coefficient_mJ_per_K2_per_mol_of_atoms": 1.28, "density_g_per_cm3": 7.02, "volume_Å3_per_atom": 14.34, "magnetic_order": "ferromagnetic", "kind_of_order_is_decided_in_this_method": true, "net_moment_μB_per_formula_unit": 2.83, "dimensions_of_bonding": 3, "is_polar": false, "nearest_neighbours_Å": {"Ti–Co": 2.57, "Zr–Co": 2.78}, "neighbours": {"Zr": "8 Co at 2.78 Å, 4 Zr at 3.05 Å and 2 Ti at 3.15 Å", "Ti": "8 Co (4 at 2.57 and 4 at 2.61 Å), 5 Ti (1 at 2.96 and 4 at 3.05 Å) and 1 Zr at 3.15 Å", "Co1": "8 Ti at 2.61 Å and 6 Co (2 at 2.88 and 4 at 3.05 Å)", "Co2": "4 Ti at 2.57 Å, 4 Zr at 2.78 Å and 5 Co (1 at 2.88 and 4 at 3.05 Å)"}, "lowest_mixture_of_other_formulas": [{"formula": "TiCo", "space_group": "Pm-3m", "share_of_atoms": 0.667, "formation_energy_eV_per_atom": -0.408, "structure_is_from": "the Materials Project"}, {"formula": "ZrCo", "space_group": "Pm-3m", "share_of_atoms": 0.333, "formation_energy_eV_per_atom": -0.318, "structure_is_from": "the Materials Project"}], "energy_above_that_mixture_meV_per_atom": 24}, "structure": {"cell": {"a": 3.047, "c": 9.266}, "sites": [["Zr", "1a", 0, 0, 0], ["Ti", "2g", 0, 0, 0.3403], ["Co", "1d", 0.5, 0.5, 0.5], ["Co", "2h", 0.5, 0.5, 0.1892]], "relaxed_in": "r²SCAN", "before_relaxation": {"source": "a calculated one from the Alexandria database", "space_group": "P4/mmm", "cell": {"a": 2.962, "c": 9.618}, "sites": [["Zr", "1a", 0, 0, 0], ["Ti", "2g", 0, 0, 0.3417], ["Co", "1d", 0.5, 0.5, 0.5], ["Co", "2h", 0.5, 0.5, 0.2044]]}}, "notes_on_the_results": {"notes": ["The relaxed crystal is itself among the listed phases, one from Alexandria."]}, "run_times": {"relaxation_and_ground_state": ["The learned potential PET-OMat, first guess at the structure, which DFT may not use (6 atoms): 7 s on 4 vCPUs (Intel Xeon).", "r²SCAN single point, 2 runs (6 atoms, spin-polarised): 7 s (128 k-points) and 25 s (486 k-points, light settings) on 4 vCPUs (AMD EPYC).", "r²SCAN relaxation, 6 runs (spin-polarised): from 13 s (6 atoms, 486 k-points, 7 steps) to 76 s (24 atoms, 256 k-points, 5 steps) on 16 vCPUs (AMD EPYC), summing to 3.6 min.", "r²SCAN single point, 16 runs: from 6 s (6 atoms, 486 k-points, light settings) to 24 s (6 atoms, 1,024 k-points, spin-polarised) on 4 vCPUs (AMD EPYC), summing to 4.4 min.", "r²SCAN single point, 7 runs (spin-polarised): from 13 s (12 atoms, 400 k-points, light settings) to 44 s (24 atoms, 256 k-points) on 16 vCPUs (AMD EPYC), summing to 2.3 min.", "r²SCAN single point with band energies (6 atoms, 1,024 k-points, bands at 234 k-points, spin-polarised): 14 s on 16 vCPUs (AMD EPYC).", "Together these used 2.0 vCPU-hours."]}}